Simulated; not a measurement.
{"series": "on α-cristobalite SiO₂(101) with 4.9 single silanols per nm²: first LaCp₃ binds at O–H and loses Cp as CpH; then H₂O replaces the grafted group's Cp with OH, releasing CpH (twice); and in this step MCl₄ binds at the grafted group's O–H and loses Cl as HCl", "what_changes": "the central atom M", "about": "These values are gathered from the members' own records, and the series may have further members that aren't given here. A pair of members is compared in the methods that have both. The methods disagree on it if two put it in opposite orders, each by more than any stated margin, and it's otherwise too close to tell if one is within that margin. Signs are counted likewise. A percentage is null where the mean size is within the margin. Agreement between methods doesn't show that they're right.", "quantities": [{"quantity": "the barrier from the lowest earlier minimum on the surface to the saddle, in eV", "methods_and_checks": ["Plane-wave PAW DFT on slabs in VASP 6.6.1, with no zero-point terms. A learned potential proposed the structures, r²SCAN+rVV10 converged them, and any other method is a single point on those. This sort of step missed our check against measurements. Against 4 measured apparent activation energies, of silanes with silica's OH and of water with Al–CH₃, with zero-point terms added, r²SCAN+rVV10 was off by 0.27 eV on average (31% of their mean size), and too low in 2. On the same structures the error was 0.26 eV (30%) in HSE06-D3(BJ), 0.28 eV (33%) in rev-vdW-DF2, 0.48 eV (56%) in RPBE. Of 5 differences over 0.3 eV between those cases, r²SCAN+rVV10 had the right sign in 3, and was off by 0.45 eV (55%) on average. One reference was measured in supercritical CO₂, and one is our slope through two measured rates. No barrier of a metal precursor, or on a nitride, was checked. As a rough test of energies, one molecule's ligand exchanges in r²SCAN+rVV10 released this share of a whole cycle's measured heat, which includes the film's condensation: 72% for Al₂O₃. These checks, and any counts of repeated searches, are from calculations in our DFT code, another code. On our DFT code's structures for 81 cases, VASP's barriers and energies differed from that code's by a mean 0.016 eV in r²SCAN+rVV10 (1.4% of their mean size), by 0.009 eV or less in HSE06-D3(BJ) and RPBE (under 1%), and by 0.031 eV in rev-vdW-DF2 (3%). In the 38 quickest of 64 cases that were repeated whole, r²SCAN+rVV10's values differed by a median 0.013 eV (1%). But three of those searches ended with another path or site, and had values up to fourfold, or 1.5 eV, apart. RPBE has no dispersion term, so can put a state that dispersion binds, as it does a large adsorbed molecule, far too high. The methods' agreement is therefore also counted without it."], "members": [{"member": "Si", "note": "Its own record lists a doubt. Its barrier is out of a deeper well, in which a ligand has passed to the surface. It counts from a metastable hydroxide, unlike some other steps on grafted hydroxides, so a difference from those can be that of their forms. In such a lowest product the bridging O usually keeps an H, and the graft can gain a further bond to the surface, which the value includes.", "r²SCAN+rVV10": 0.56, "HSE06-D3(BJ)": 0.57, "rev-vdW-DF2": 0.49, "RPBE": 0.37}, {"member": "Ti", "note": "Its value was withheld."}, {"member": "Zr", "note": "Its own record lists a doubt. Its largest rise ends at a product far above its lowest. It counts from a metastable hydroxide, unlike some other steps on grafted hydroxides, so a difference from those can be that of their forms. In such a lowest product the bridging O usually keeps an H, and the graft can gain a further bond to the surface, which the value includes.", "r²SCAN+rVV10": 1.19, "HSE06-D3(BJ)": 1.18, "rev-vdW-DF2": 1.05, "RPBE": 0.9}], "agreement": {"margin": 0.03, "all methods but RPBE": {"on_each_member's_sign": {"agree": 2, "disagree": 0}, "on_each_pair's_order": {"agree": 1, "disagree": 0}}, "all methods": {"on_each_member's_sign": {"agree": 2, "disagree": 0}, "on_each_pair's_order": {"agree": 1, "disagree": 0}}, "HSE06-D3(BJ) against r²SCAN+rVV10": {"on_each_member's_sign": {"agree": 2, "disagree": 0}, "on_each_pair's_order": {"agree": 1, "disagree": 0}, "mean_difference": 0.0, "mean_absolute_difference_as_percent_of_the_mean_size": 1.1, "mean_absolute_difference_in_changes_between_members_as_percent_of_their_mean_size": 3.2}, "rev-vdW-DF2 against r²SCAN+rVV10": {"on_each_member's_sign": {"agree": 2, "disagree": 0}, "on_each_pair's_order": {"agree": 1, "disagree": 0}, "mean_difference": -0.105, "mean_absolute_difference_as_percent_of_the_mean_size": 12.0, "mean_absolute_difference_in_changes_between_members_as_percent_of_their_mean_size": 11.1}, "RPBE against r²SCAN+rVV10": {"on_each_member's_sign": {"agree": 2, "disagree": 0}, "on_each_pair's_order": {"agree": 1, "disagree": 0}, "mean_difference": -0.24, "mean_absolute_difference_as_percent_of_the_mean_size": 27.4, "mean_absolute_difference_in_changes_between_members_as_percent_of_their_mean_size": 15.9}}}, {"quantity": "the largest rise on the whole way from the reactants to the products, any desorption included, in eV", "methods_and_checks": ["Plane-wave PAW DFT on slabs in VASP 6.6.1, with no zero-point terms. A learned potential proposed the structures, r²SCAN+rVV10 converged them, and any other method is a single point on those. This sort of step missed our check against measurements. Against 4 measured apparent activation energies, of silanes with silica's OH and of water with Al–CH₃, with zero-point terms added, r²SCAN+rVV10 was off by 0.27 eV on average (31% of their mean size), and too low in 2. On the same structures the error was 0.26 eV (30%) in HSE06-D3(BJ), 0.28 eV (33%) in rev-vdW-DF2, 0.48 eV (56%) in RPBE. Of 5 differences over 0.3 eV between those cases, r²SCAN+rVV10 had the right sign in 3, and was off by 0.45 eV (55%) on average. One reference was measured in supercritical CO₂, and one is our slope through two measured rates. No barrier of a metal precursor, or on a nitride, was checked. As a rough test of energies, one molecule's ligand exchanges in r²SCAN+rVV10 released this share of a whole cycle's measured heat, which includes the film's condensation: 72% for Al₂O₃. These checks, and any counts of repeated searches, are from calculations in our DFT code, another code. On our DFT code's structures for 81 cases, VASP's barriers and energies differed from that code's by a mean 0.016 eV in r²SCAN+rVV10 (1.4% of their mean size), by 0.009 eV or less in HSE06-D3(BJ) and RPBE (under 1%), and by 0.031 eV in rev-vdW-DF2 (3%). In the 38 quickest of 64 cases that were repeated whole, r²SCAN+rVV10's values differed by a median 0.013 eV (1%). But three of those searches ended with another path or site, and had values up to fourfold, or 1.5 eV, apart. RPBE has no dispersion term, so can put a state that dispersion binds, as it does a large adsorbed molecule, far too high. The methods' agreement is therefore also counted without it."], "members": [{"member": "Si", "note": "Its own record lists a doubt. Its barrier is out of a deeper well, in which a ligand has passed to the surface. It counts from a metastable hydroxide, unlike some other steps on grafted hydroxides, so a difference from those can be that of their forms. In such a lowest product the bridging O usually keeps an H, and the graft can gain a further bond to the surface, which the value includes.", "r²SCAN+rVV10": 0.9, "HSE06-D3(BJ)": 0.82, "rev-vdW-DF2": 0.76, "RPBE": 0.37}, {"member": "Ti", "note": "Its value was withheld."}, {"member": "Zr", "note": "Its own record lists a doubt. Its largest rise ends at a product far above its lowest. It counts from a metastable hydroxide, unlike some other steps on grafted hydroxides, so a difference from those can be that of their forms. In such a lowest product the bridging O usually keeps an H, and the graft can gain a further bond to the surface, which the value includes.", "r²SCAN+rVV10": 1.48, "HSE06-D3(BJ)": 1.4, "rev-vdW-DF2": 1.26, "RPBE": 0.9}], "agreement": {"margin": 0.03, "all methods but RPBE": {"on_each_member's_sign": {"agree": 2, "disagree": 0}, "on_each_pair's_order": {"agree": 1, "disagree": 0}}, "all methods": {"on_each_member's_sign": {"agree": 2, "disagree": 0}, "on_each_pair's_order": {"agree": 1, "disagree": 0}}, "HSE06-D3(BJ) against r²SCAN+rVV10": {"on_each_member's_sign": {"agree": 2, "disagree": 0}, "on_each_pair's_order": {"agree": 1, "disagree": 0}, "mean_difference": -0.08, "mean_absolute_difference_as_percent_of_the_mean_size": 6.7, "mean_absolute_difference_in_changes_between_members_as_percent_of_their_mean_size": 0.0}, "rev-vdW-DF2 against r²SCAN+rVV10": {"on_each_member's_sign": {"agree": 2, "disagree": 0}, "on_each_pair's_order": {"agree": 1, "disagree": 0}, "mean_difference": -0.18, "mean_absolute_difference_as_percent_of_the_mean_size": 15.1, "mean_absolute_difference_in_changes_between_members_as_percent_of_their_mean_size": 13.8}, "RPBE against r²SCAN+rVV10": {"on_each_member's_sign": {"agree": 2, "disagree": 0}, "on_each_pair's_order": {"agree": 1, "disagree": 0}, "mean_difference": -0.555, "mean_absolute_difference_as_percent_of_the_mean_size": 46.6, "mean_absolute_difference_in_changes_between_members_as_percent_of_their_mean_size": 8.6}}}, {"quantity": "the saddle's energy from the gas, in eV", "methods_and_checks": ["Plane-wave PAW DFT on slabs in VASP 6.6.1, with no zero-point terms. A learned potential proposed the structures, r²SCAN+rVV10 converged them, and any other method is a single point on those. This sort of step missed our check against measurements. Against 4 measured apparent activation energies, of silanes with silica's OH and of water with Al–CH₃, with zero-point terms added, r²SCAN+rVV10 was off by 0.27 eV on average (31% of their mean size), and too low in 2. On the same structures the error was 0.26 eV (30%) in HSE06-D3(BJ), 0.28 eV (33%) in rev-vdW-DF2, 0.48 eV (56%) in RPBE. Of 5 differences over 0.3 eV between those cases, r²SCAN+rVV10 had the right sign in 3, and was off by 0.45 eV (55%) on average. One reference was measured in supercritical CO₂, and one is our slope through two measured rates. No barrier of a metal precursor, or on a nitride, was checked. As a rough test of energies, one molecule's ligand exchanges in r²SCAN+rVV10 released this share of a whole cycle's measured heat, which includes the film's condensation: 72% for Al₂O₃. These checks, and any counts of repeated searches, are from calculations in our DFT code, another code. On our DFT code's structures for 81 cases, VASP's barriers and energies differed from that code's by a mean 0.016 eV in r²SCAN+rVV10 (1.4% of their mean size), by 0.009 eV or less in HSE06-D3(BJ) and RPBE (under 1%), and by 0.031 eV in rev-vdW-DF2 (3%). In the 38 quickest of 64 cases that were repeated whole, r²SCAN+rVV10's values differed by a median 0.013 eV (1%). But three of those searches ended with another path or site, and had values up to fourfold, or 1.5 eV, apart. RPBE has no dispersion term, so can put a state that dispersion binds, as it does a large adsorbed molecule, far too high. The methods' agreement is therefore also counted without it."], "members": [{"member": "Si", "note": "Its own record lists a doubt. Its barrier is out of a deeper well, in which a ligand has passed to the surface. It counts from a metastable hydroxide, unlike some other steps on grafted hydroxides, so a difference from those can be that of their forms. In such a lowest product the bridging O usually keeps an H, and the graft can gain a further bond to the surface, which the value includes.", "r²SCAN+rVV10": -0.91, "HSE06-D3(BJ)": -0.96, "rev-vdW-DF2": -0.78, "RPBE": 0.07}, {"member": "Ti", "note": "Its value was withheld."}, {"member": "Zr", "note": "Its own record lists a doubt. Its largest rise ends at a product far above its lowest. It counts from a metastable hydroxide, unlike some other steps on grafted hydroxides, so a difference from those can be that of their forms. In such a lowest product the bridging O usually keeps an H, and the graft can gain a further bond to the surface, which the value includes.", "r²SCAN+rVV10": -1.07, "HSE06-D3(BJ)": -1.16, "rev-vdW-DF2": -0.95, "RPBE": -0.17}], "agreement": {"margin": 0.03, "all methods but RPBE": {"on_each_member's_sign": {"agree": 2, "disagree": 0}, "on_each_pair's_order": {"agree": 1, "disagree": 0}}, "all methods": {"on_each_member's_sign": {"agree": 1, "disagree": 1}, "on_each_pair's_order": {"agree": 1, "disagree": 0}}, "HSE06-D3(BJ) against r²SCAN+rVV10": {"on_each_member's_sign": {"agree": 2, "disagree": 0}, "on_each_pair's_order": {"agree": 1, "disagree": 0}, "mean_difference": -0.07, "mean_absolute_difference_as_percent_of_the_mean_size": 7.1, "mean_absolute_difference_in_changes_between_members_as_percent_of_their_mean_size": 25.0}, "rev-vdW-DF2 against r²SCAN+rVV10": {"on_each_member's_sign": {"agree": 2, "disagree": 0}, "on_each_pair's_order": {"agree": 1, "disagree": 0}, "mean_difference": 0.125, "mean_absolute_difference_as_percent_of_the_mean_size": 12.6, "mean_absolute_difference_in_changes_between_members_as_percent_of_their_mean_size": 6.2}, "RPBE against r²SCAN+rVV10": {"on_each_member's_sign": {"agree": 1, "disagree": 1}, "on_each_pair's_order": {"agree": 1, "disagree": 0}, "mean_difference": 0.94, "mean_absolute_difference_as_percent_of_the_mean_size": 94.9, "mean_absolute_difference_in_changes_between_members_as_percent_of_their_mean_size": 50.0}}}, {"quantity": "the adsorption energy, in eV", "methods_and_checks": ["Plane-wave PAW DFT on slabs in VASP 6.6.1, with no zero-point terms. A learned potential proposed the structures, r²SCAN+rVV10 converged them, and any other method is a single point on those. This sort of step missed our check against measurements. Against 4 measured apparent activation energies, of silanes with silica's OH and of water with Al–CH₃, with zero-point terms added, r²SCAN+rVV10 was off by 0.27 eV on average (31% of their mean size), and too low in 2. On the same structures the error was 0.26 eV (30%) in HSE06-D3(BJ), 0.28 eV (33%) in rev-vdW-DF2, 0.48 eV (56%) in RPBE. Of 5 differences over 0.3 eV between those cases, r²SCAN+rVV10 had the right sign in 3, and was off by 0.45 eV (55%) on average. One reference was measured in supercritical CO₂, and one is our slope through two measured rates. No barrier of a metal precursor, or on a nitride, was checked. As a rough test of energies, one molecule's ligand exchanges in r²SCAN+rVV10 released this share of a whole cycle's measured heat, which includes the film's condensation: 72% for Al₂O₃. These checks, and any counts of repeated searches, are from calculations in our DFT code, another code. On our DFT code's structures for 81 cases, VASP's barriers and energies differed from that code's by a mean 0.016 eV in r²SCAN+rVV10 (1.4% of their mean size), by 0.009 eV or less in HSE06-D3(BJ) and RPBE (under 1%), and by 0.031 eV in rev-vdW-DF2 (3%). In the 38 quickest of 64 cases that were repeated whole, r²SCAN+rVV10's values differed by a median 0.013 eV (1%). But three of those searches ended with another path or site, and had values up to fourfold, or 1.5 eV, apart. RPBE has no dispersion term, so can put a state that dispersion binds, as it does a large adsorbed molecule, far too high. The methods' agreement is therefore also counted without it."], "members": [{"member": "Si", "note": "Its own record lists a doubt. Its barrier is out of a deeper well, in which a ligand has passed to the surface. It counts from a metastable hydroxide, unlike some other steps on grafted hydroxides, so a difference from those can be that of their forms. In such a lowest product the bridging O usually keeps an H, and the graft can gain a further bond to the surface, which the value includes.", "r²SCAN+rVV10": -1.34, "HSE06-D3(BJ)": -1.4, "rev-vdW-DF2": -1.19, "RPBE": -0.17}, {"member": "Ti", "note": "Its own record lists a doubt. It counts from a metastable hydroxide, unlike some other steps on grafted hydroxides, so a difference from those can be that of their forms. In such a lowest product the bridging O usually keeps an H, and the graft can gain a further bond to the surface, which the value includes.", "r²SCAN+rVV10": -1.92, "HSE06-D3(BJ)": -2.0, "rev-vdW-DF2": -1.68, "RPBE": -0.76}, {"member": "Zr", "note": "Its own record lists a doubt. Its largest rise ends at a product far above its lowest. It counts from a metastable hydroxide, unlike some other steps on grafted hydroxides, so a difference from those can be that of their forms. In such a lowest product the bridging O usually keeps an H, and the graft can gain a further bond to the surface, which the value includes.", "r²SCAN+rVV10": -2.26, "HSE06-D3(BJ)": -2.34, "rev-vdW-DF2": -2.0, "RPBE": -1.07}], "agreement": {"margin": 0.03, "all methods but RPBE": {"on_each_member's_sign": {"agree": 3, "disagree": 0}, "on_each_pair's_order": {"agree": 3, "disagree": 0}}, "all methods": {"on_each_member's_sign": {"agree": 3, "disagree": 0}, "on_each_pair's_order": {"agree": 3, "disagree": 0}}, "HSE06-D3(BJ) against r²SCAN+rVV10": {"on_each_member's_sign": {"agree": 3, "disagree": 0}, "on_each_pair's_order": {"agree": 3, "disagree": 0}, "mean_difference": -0.0733, "mean_absolute_difference_as_percent_of_the_mean_size": 4.0, "mean_absolute_difference_in_changes_between_members_as_percent_of_their_mean_size": 2.2}, "rev-vdW-DF2 against r²SCAN+rVV10": {"on_each_member's_sign": {"agree": 3, "disagree": 0}, "on_each_pair's_order": {"agree": 3, "disagree": 0}, "mean_difference": 0.217, "mean_absolute_difference_as_percent_of_the_mean_size": 11.8, "mean_absolute_difference_in_changes_between_members_as_percent_of_their_mean_size": 12.0}, "RPBE against r²SCAN+rVV10": {"on_each_member's_sign": {"agree": 3, "disagree": 0}, "on_each_pair's_order": {"agree": 3, "disagree": 0}, "mean_difference": 1.17, "mean_absolute_difference_as_percent_of_the_mean_size": 63.8, "mean_absolute_difference_in_changes_between_members_as_percent_of_their_mean_size": 3.3}}}, {"quantity": "the reaction energy, in eV", "methods_and_checks": ["Plane-wave PAW DFT on slabs in VASP 6.6.1, with no zero-point terms. A learned potential proposed the structures, r²SCAN+rVV10 converged them, and any other method is a single point on those. This sort of step missed our check against measurements. Against 4 measured apparent activation energies, of silanes with silica's OH and of water with Al–CH₃, with zero-point terms added, r²SCAN+rVV10 was off by 0.27 eV on average (31% of their mean size), and too low in 2. On the same structures the error was 0.26 eV (30%) in HSE06-D3(BJ), 0.28 eV (33%) in rev-vdW-DF2, 0.48 eV (56%) in RPBE. Of 5 differences over 0.3 eV between those cases, r²SCAN+rVV10 had the right sign in 3, and was off by 0.45 eV (55%) on average. One reference was measured in supercritical CO₂, and one is our slope through two measured rates. No barrier of a metal precursor, or on a nitride, was checked. As a rough test of energies, one molecule's ligand exchanges in r²SCAN+rVV10 released this share of a whole cycle's measured heat, which includes the film's condensation: 72% for Al₂O₃. These checks, and any counts of repeated searches, are from calculations in our DFT code, another code. On our DFT code's structures for 81 cases, VASP's barriers and energies differed from that code's by a mean 0.016 eV in r²SCAN+rVV10 (1.4% of their mean size), by 0.009 eV or less in HSE06-D3(BJ) and RPBE (under 1%), and by 0.031 eV in rev-vdW-DF2 (3%). In the 38 quickest of 64 cases that were repeated whole, r²SCAN+rVV10's values differed by a median 0.013 eV (1%). But three of those searches ended with another path or site, and had values up to fourfold, or 1.5 eV, apart. RPBE has no dispersion term, so can put a state that dispersion binds, as it does a large adsorbed molecule, far too high. The methods' agreement is therefore also counted without it."], "members": [{"member": "Si", "note": "Its own record lists a doubt. Its barrier is out of a deeper well, in which a ligand has passed to the surface. It counts from a metastable hydroxide, unlike some other steps on grafted hydroxides, so a difference from those can be that of their forms. In such a lowest product the bridging O usually keeps an H, and the graft can gain a further bond to the surface, which the value includes.", "r²SCAN+rVV10": -1.32, "HSE06-D3(BJ)": -1.34, "rev-vdW-DF2": -1.2, "RPBE": -0.8}, {"member": "Ti", "note": "Its own record lists a doubt. It counts from a metastable hydroxide, unlike some other steps on grafted hydroxides, so a difference from those can be that of their forms. In such a lowest product the bridging O usually keeps an H, and the graft can gain a further bond to the surface, which the value includes.", "r²SCAN+rVV10": -1.42, "HSE06-D3(BJ)": -1.49, "rev-vdW-DF2": -1.29, "RPBE": -0.92}, {"member": "Zr", "note": "Its own record lists a doubt. Its largest rise ends at a product far above its lowest. It counts from a metastable hydroxide, unlike some other steps on grafted hydroxides, so a difference from those can be that of their forms. In such a lowest product the bridging O usually keeps an H, and the graft can gain a further bond to the surface, which the value includes.", "r²SCAN+rVV10": -1.68, "HSE06-D3(BJ)": -1.79, "rev-vdW-DF2": -1.48, "RPBE": -0.82}], "agreement": {"margin": 0.03, "all methods but RPBE": {"on_each_member's_sign": {"agree": 3, "disagree": 0}, "on_each_pair's_order": {"agree": 3, "disagree": 0}}, "all methods": {"on_each_member's_sign": {"agree": 3, "disagree": 0}, "on_each_pair's_order": {"agree": 1, "disagree": 1, "too_close_to_tell": 1}}, "HSE06-D3(BJ) against r²SCAN+rVV10": {"on_each_member's_sign": {"agree": 3, "disagree": 0}, "on_each_pair's_order": {"agree": 3, "disagree": 0}, "mean_difference": -0.0667, "mean_absolute_difference_as_percent_of_the_mean_size": 4.5, "mean_absolute_difference_in_changes_between_members_as_percent_of_their_mean_size": 25.0}, "rev-vdW-DF2 against r²SCAN+rVV10": {"on_each_member's_sign": {"agree": 3, "disagree": 0}, "on_each_pair's_order": {"agree": 3, "disagree": 0}, "mean_difference": 0.15, "mean_absolute_difference_as_percent_of_the_mean_size": 10.2, "mean_absolute_difference_in_changes_between_members_as_percent_of_their_mean_size": 22.2}, "RPBE against r²SCAN+rVV10": {"on_each_member's_sign": {"agree": 3, "disagree": 0}, "on_each_pair's_order": {"agree": 1, "disagree": 1, "too_close_to_tell": 1}, "mean_difference": 0.627, "mean_absolute_difference_as_percent_of_the_mean_size": 42.5, "mean_absolute_difference_in_changes_between_members_as_percent_of_their_mean_size": 100.0}}}]}